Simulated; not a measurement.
{"formula": "SrDy2Al2O7", "space_group": "I4/mmm", "property": "relaxed structure and formation energy", "method": {"name": "r²SCAN", "program": "our DFT code", "known_error": "On compounds of trivalent lanthanides with 4f in the core in our tests, it missed measured volumes by 1.5% and five formation enthalpies by 0.1 eV per atom on average. Its competing phases and elements may have used any of our builds. Put on one zero, their energies agreed within 0.13 meV per atom in nine of ten, but about one magnetic run in fifty ended in another state."}, "notes": ["The hull is built from a list of measured and predicted phases of these elements, in the same method. Most of those were relaxed by a learned potential and then loosely by DFT, which in a few left the potential's cell as it was.", "A label such as O1 counts that element's sites, in the structure's order.", "Our list of phases has no other structure of this formula, so none was compared.", "Dy is calculated as trivalent, with its 4f electrons held in the core, so their moment and levels are left out. Its PAW file is pslibrary's, regenerated with an added f projector that was set by agreement with VASP.", "Holding 4f in the core leaves false steps in formation energy from one lanthanide to the next. In our tests against measurement, and relative to La₂O₃, the sesquioxides in plain r²SCAN are bound too weakly by 0.4 eV for each Pr, 0.25 for Nd and 0.1 for Sm, and too strongly by up to 0.1 for Tb to Er and 0.2 for Tm. Gd's and Lu's, with 4f in the valence, are 0.15 and 0.2 too weak on that scale. The steps are smaller in alloys. The energy above the hull mostly cancels these steps. A frozen 4f shell overstates the lanthanides' contraction. In our r²SCAN tests against measured cells, insulators' volumes were typically 2% too large with Pr or Nd and 1 to 2% too small with Dy to Tm, against 0.5% too large with Y, La or Lu.", "The gap in r²SCAN is usually too narrow, but the 4f levels that are left out, above all Pr's and Tb's, can really lie inside a wide gap, and make the real one narrower still."], "caution": "Some of these results are doubtful; see the notes after them.", "structure": {"cell": {"a": 3.689, "c": 19.473}, "sites": [["Sr", "2a", 0, 0, 0], ["Dy", "4e", 0, 0, 0.1816], ["Al", "4e", 0, 0, 0.4036], ["O", "2b", 0, 0, 0.5], ["O", "4e", 0, 0, 0.2952], ["O", "8g", 0, 0.5, 0.1059]], "relaxed_in": "r²SCAN", "before_relaxation": {"source": "a calculated one from the Open Quantum Materials Database", "space_group": "I4/mmm", "cell": {"a": 3.694, "c": 19.477}, "sites": [["Sr", "2a", 0, 0, 0], ["Dy", "4e", 0, 0, 0.1819], ["Al", "4e", 0, 0, 0.4035], ["O", "2b", 0, 0, 0.5], ["O", "4e", 0, 0, 0.2951], ["O", "8g", 0, 0.5, 0.106]]}}, "values": {"formation_energy_eV_per_atom": -3.575, "energy_above_hull_meV_per_atom": 0, "band_gap_eV": 4.54, "gap_is_direct": false, "least_direct_gap_eV": 4.93, "density_g_per_cm3": 7.25, "volume_Å3_per_atom": 11.04, "magnetic_order_without_4f_moments": "none", "dimensions_of_bonding": 3, "is_polar": false, "nearest_neighbours_Å": {"Al–O": 1.85, "Dy–O": 2.21, "Sr–O": 2.61}, "neighbours": {"Sr": "12 O (4 at 2.61 and 8 at 2.77 Å) [SrO₁₂ cuboctahedron]", "Dy": "9 O (1 at 2.21, 4 at 2.36 and 4 at 2.65 Å)", "Al": "6 O (4 at 1.85, 1 at 1.88 and 1 at 2.11 Å) [AlO₆ octahedron, uneven bonds, angles 84 to 96°]", "O1": "2 Al at 1.88 Å (180° apart) and 4 Sr at 2.61 Å", "O2": "1 Al at 2.11 Å and 5 Dy (1 at 2.21 and 4 at 2.65 Å)", "O3": "2 Al at 1.85 Å (169° apart), 2 Dy at 2.36 Å and 2 Sr at 2.77 Å"}, "shortest_distances_of_other_pairs_Å": {"Dy–Al": 3.09, "Sr–Al": 3.21, "Sr–Dy": 3.54, "Sr–Sr": 3.69, "Dy–Dy": 3.69, "Al–Al": 3.69}, "lowest_mixture_of_other_formulas": [{"formula": "Sr3Al4O9", "space_group": "P-1", "share_of_atoms": 0.444, "formation_energy_eV_per_atom": -3.296, "structure_is_by_analogy": true}, {"formula": "Dy2O3", "space_group": "Ia-3", "share_of_atoms": 0.278, "formation_energy_eV_per_atom": -3.911, "structure_is_from": "the Materials Project"}, {"formula": "DyAlO3", "space_group": "Pnma", "share_of_atoms": 0.278, "formation_energy_eV_per_atom": -3.671, "structure_is_from": "the Materials Project"}], "energy_above_that_mixture_meV_per_atom": -4}, "notes_on_the_results": {"notes": ["A learned potential took the relaxation's first steps, and DFT finished it. Its relaxation looked for no distortion of lower symmetry, except any that an order of spins or orbitals brings. A separate calculation of its harmonic phonons, in the same method, gave an imaginary mode. That may mean that the crystal would distort at 0 K. These values are for the structure as given.", "Through its 12 O, Sr shares faces with 4 Sr, 2 Dy and 8 Al, and corners with 4 Sr and 8 Dy. Through its 9 O, Dy shares faces with 1 Sr, 4 Dy and 4 Al, edges with 4 Dy, and corners with 4 Sr, 4 Dy and 1 Al. Through its 6 O, Al shares faces with 4 Sr and 4 Dy, and corners with 1 Dy and 5 Al (Al–O–Al 169 to 180°).", "The formation energy is relative to fcc Sr (ferromagnetic in r²SCAN, unlike the real metal; the moments lower that metal by about 8 meV per Sr atom), hcp Dy (taken without spin, though weak 5d moments would lower that metal by about 20 meV per atom in r²SCAN with 4f frozen), fcc Al and O₂ molecules.", "No moments survive from a start with parallel spins.", "The band gap is indirect, from the zone-boundary point k = (0.5, 0.5, 0) to the zone-boundary point k = (0, 0, 1). The least direct gap lies at the zone-boundary point k = (0, 0, 1). Here k is in the reciprocal axes of the conventional cell."]}, "run_times": {"relaxation_and_ground_state": ["The learned potential PET-OMat, first guess at the structure, which DFT may not use (12 atoms): 9 s on 4 vCPUs (AMD EPYC).", "Our DFT code, r²SCAN single point, 2 runs (12 atoms): 8 s (72 k-points, spin-polarised) and 11 s (288 k-points) on 4 vCPUs (AMD EPYC).", "Our DFT code, r²SCAN relaxation (12 atoms, 72 k-points, 8 steps): 13 s on 4 vCPUs (AMD EPYC).", "Our DFT code, r²SCAN single point with band energies, 2 runs (12 atoms, 72 k-points): 8 s (bands at 7 k-points) and 12 s (bands at 60 k-points) on 4 vCPUs (AMD EPYC).", "Together these used 4.1 vCPU-minutes."]}}